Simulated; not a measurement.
{"formula": "Ca4EuO(BO3)3", "space_group": "Cm", "property": "infrared spectrum", "method": {"name": "r²SCAN, from the harmonic vibrations at Γ and the Born charges, with those charges from Berry phases, and with the electronic permittivity in HSE06", "program": "dft", "known_error": "In our tests of r²SCAN on 200 measured infrared and Raman lines of 41 crystals, half of the frequencies were within 1.6% and nine in ten within 7%, soft ones worst, but no intensity was compared with a measurement; none of those tests was on a magnet."}, "notes": ["In our tests HSE06's electronic permittivity was 5% below the measured one in MnO, but 20 and 51% above it in two compounds of Eu.", "By symmetry, the optical modes are 27A′ + 24A″, seen in both Raman and infrared spectra.", "Only a few kinds of bond are examined in naming a mode's motion, so it may also stretch others.", "The lines are at their harmonic, transverse frequencies. Stability away from Γ wasn't calculated. Intensities are areas, averaged over directions and for a mole of the formula as it's written. A relative one has the largest as 100. Brackets give the direction of the field that is absorbed. Only the main shares of the kinetic energy are given.", "The remaining notes are on the crystal's structure and ground state.", "r²SCAN puts Eu's filled 4f levels too high, which narrows the gap of a compound of divalent Eu or closes it, and its volume can be 5% too small. It also binds trivalent Eu too weakly, by about 0.6 eV for each Eu atom beyond its usual error, in our test against measurement.", "Beside the open 4f shell of trivalent Ce, Eu or Yb, the gap in r²SCAN usually opens at the 4f levels, and was 4 to 8 times too narrow in our tests on five oxides.", "r²SCAN can choose the wrong magnetic order, or give one to a crystal that really has none."], "caution": "The crystal's structure or ground state is in some doubt; see the notes after the results.", "structure": {"cell": {"a": 8.057, "b": 16.033, "c": 3.567, "beta": 101.4}, "sites": [["Ca", "4b", 0, 0.113, 0], ["Ca", "4b", 0.1246, 0.3168, 0.3321], ["Eu", "2a", 0.3587, 0, 0.6734], ["B", "2a", 0.7336, 0, 0.3737], ["B", "4b", 0.3123, 0.194, 0.7569], ["O", "2a", 0.1841, 0, 0.0874], ["O", "2a", 0.5586, 0, 0.2772], ["O", "4b", 0.1552, 0.17, 0.5595], ["O", "4b", 0.3283, 0.2687, 0.9503], ["O", "4b", 0.32, 0.4255, 0.4212], ["O", "4b", 0.4523, 0.1442, 0.756]], "relaxed_in": "r²SCAN", "starting_structure": "a calculated one from the Open Quantum Materials Database"}, "values": {"infrared_active_lines": 51, "strongest_line_cm-1": 1250, "its_intensity_km_per_mol": 3138, "total_intensity_km_per_mol": 13652, "highest_polar_longitudinal_frequency_cm-1": 1359, "lines": [{"frequency_cm-1": 38, "symmetry": "A″ (∥ b)", "relative_intensity": 0, "raman_active": true, "kinetic_energy": "O 50%, Ca 28%, Eu 22%"}, {"frequency_cm-1": 97, "symmetry": "A′ (⊥ b)", "relative_intensity": 1, "raman_active": true, "kinetic_energy": "Eu 52%, O 26%, Ca 18%"}, {"frequency_cm-1": 106, "symmetry": "A″ (∥ b)", "relative_intensity": 0, "raman_active": true, "kinetic_energy": "Ca 59%, O 38%"}, {"frequency_cm-1": 113, "symmetry": "A′ (⊥ b)", "relative_intensity": 2, "raman_active": true, "kinetic_energy": "Ca 54%, O 35%"}, {"frequency_cm-1": 124, "symmetry": "A″ (∥ b)", "relative_intensity": 9, "raman_active": true, "kinetic_energy": "O 54%, Ca 36%"}, {"frequency_cm-1": 125, "symmetry": "A′ (⊥ b)", "relative_intensity": 0, "raman_active": true, "kinetic_energy": "O 39%, Eu 29%, Ca 27%"}, {"frequency_cm-1": 139, "symmetry": "A″ (∥ b)", "relative_intensity": 0, "raman_active": true, "kinetic_energy": "Ca 62%, O 32%"}, {"frequency_cm-1": 152, "symmetry": "A′ (⊥ b)", "relative_intensity": 0, "raman_active": true, "kinetic_energy": "Ca 61%, Eu 24%"}, {"frequency_cm-1": 161, "symmetry": "A″ (∥ b)", "relative_intensity": 0, "raman_active": true, "kinetic_energy": "O 46%, Ca 26%, Eu 24%"}, {"frequency_cm-1": 174, "symmetry": "A′ (⊥ b)", "relative_intensity": 5, "raman_active": true, "kinetic_energy": "O 67%, Ca 29%"}, {"frequency_cm-1": 196, "symmetry": "A″ (∥ b)", "relative_intensity": 3, "raman_active": true, "kinetic_energy": "Ca 55%, O 39%"}, {"frequency_cm-1": 208, "symmetry": "A″ (∥ b)", "relative_intensity": 4, "raman_active": true, "kinetic_energy": "O 61%, Ca 30%"}, {"frequency_cm-1": 229, "symmetry": "A″ (∥ b)", "relative_intensity": 7, "raman_active": true, "kinetic_energy": "O 62%, Ca 26%", "motion": "shifts BO₃ groups"}, {"frequency_cm-1": 241, "symmetry": "A′ (⊥ b)", "relative_intensity": 0, "raman_active": true, "kinetic_energy": "O 74%, Ca 17%"}, {"frequency_cm-1": 242, "symmetry": "A′ (⊥ b)", "relative_intensity": 5, "raman_active": true, "kinetic_energy": "O 67%, Ca 20%", "motion": "shifts BO₃ groups"}, {"frequency_cm-1": 246, "symmetry": "A″ (∥ b)", "relative_intensity": 2, "raman_active": true, "kinetic_energy": "O 52%, Ca 41%"}, {"frequency_cm-1": 250, "symmetry": "A′ (⊥ b)", "relative_intensity": 8, "raman_active": true, "kinetic_energy": "Ca 46%, O 46%"}, {"frequency_cm-1": 260, "symmetry": "A′ (⊥ b)", "relative_intensity": 9, "raman_active": true, "kinetic_energy": "O 63%, Ca 29%", "motion": "stretches Eu–O"}, {"frequency_cm-1": 266, "symmetry": "A″ (∥ b)", "relative_intensity": 0, "raman_active": true, "kinetic_energy": "O 81%, Ca 18%", "motion": "turns BO₃ groups"}, {"frequency_cm-1": 276, "symmetry": "A′ (⊥ b)", "relative_intensity": 13, "raman_active": true, "kinetic_energy": "Ca 56%, O 40%"}, {"frequency_cm-1": 288, "symmetry": "A′ (⊥ b)", "relative_intensity": 2, "raman_active": true, "kinetic_energy": "Ca 55%, O 32%"}, {"frequency_cm-1": 290, "symmetry": "A″ (∥ b)", "relative_intensity": 3, "raman_active": true, "kinetic_energy": "O 63%, Ca 29%"}, {"frequency_cm-1": 292, "symmetry": "A″ (∥ b)", "relative_intensity": 5, "raman_active": true, "kinetic_energy": "O 58%, Ca 38%"}, {"frequency_cm-1": 294, "symmetry": "A′ (⊥ b)", "relative_intensity": 6, "raman_active": true, "kinetic_energy": "O 66%, Ca 24%"}, {"frequency_cm-1": 299, "symmetry": "A″ (∥ b)", "relative_intensity": 6, "raman_active": true, "kinetic_energy": "O 51%, Ca 39%"}, {"frequency_cm-1": 307, "symmetry": "A′ (⊥ b)", "relative_intensity": 2, "raman_active": true, "kinetic_energy": "O 71%, Ca 26%"}, {"frequency_cm-1": 314, "symmetry": "A′ (⊥ b)", "relative_intensity": 29, "raman_active": true, "kinetic_energy": "O 86%", "motion": "stretches Eu–O"}, {"frequency_cm-1": 315, "symmetry": "A″ (∥ b)", "relative_intensity": 0, "raman_active": true, "kinetic_energy": "O 72%, Ca 24%", "motion": "turns BO₃ groups"}, {"frequency_cm-1": 316, "symmetry": "A′ (⊥ b)", "relative_intensity": 29, "raman_active": true, "kinetic_energy": "O 60%, Ca 31%"}, {"frequency_cm-1": 329, "symmetry": "A″ (∥ b)", "relative_intensity": 13, "raman_active": true, "kinetic_energy": "O 49%, Ca 46%"}, {"frequency_cm-1": 334, "symmetry": "A′ (⊥ b)", "relative_intensity": 2, "raman_active": true, "kinetic_energy": "O 67%, Ca 28%"}, {"frequency_cm-1": 377, "symmetry": "A″ (∥ b)", "relative_intensity": 2, "raman_active": true, "kinetic_energy": "O 89%"}, {"frequency_cm-1": 446, "symmetry": "A′ (⊥ b)", "relative_intensity": 8, "raman_active": true, "kinetic_energy": "O 94%", "motion": "stretches Eu–O"}, {"frequency_cm-1": 583, "symmetry": "A″ (∥ b)", "relative_intensity": 0, "raman_active": true, "kinetic_energy": "O 89%", "motion": "bends BO₃ groups"}, {"frequency_cm-1": 588, "symmetry": "A″ (∥ b)", "relative_intensity": 1, "raman_active": true, "kinetic_energy": "O 90%", "motion": "bends BO₃ groups"}, {"frequency_cm-1": 597, "symmetry": "A′ (⊥ b)", "relative_intensity": 0, "raman_active": true, "kinetic_energy": "O 89%", "motion": "bends BO₃ groups"}, {"frequency_cm-1": 606, "symmetry": "A′ (⊥ b)", "relative_intensity": 1, "raman_active": true, "kinetic_energy": "O 92%", "motion": "bends BO₃ groups"}, {"frequency_cm-1": 616, "symmetry": "A″ (∥ b)", "relative_intensity": 0, "raman_active": true, "kinetic_energy": "O 93%", "motion": "bends BO₃ groups"}, {"frequency_cm-1": 626, "symmetry": "A′ (⊥ b)", "relative_intensity": 1, "raman_active": true, "kinetic_energy": "O 90%", "motion": "bends BO₃ groups"}, {"frequency_cm-1": 735, "symmetry": "A′ (⊥ b)", "relative_intensity": 5, "raman_active": true, "kinetic_energy": "B 79%, O 21%", "motion": "bends BO₃ groups"}, {"frequency_cm-1": 747, "symmetry": "A″ (∥ b)", "relative_intensity": 1, "raman_active": true, "kinetic_energy": "B 80%, O 20%", "motion": "bends BO₃ groups"}, {"frequency_cm-1": 749, "symmetry": "A′ (⊥ b)", "relative_intensity": 9, "raman_active": true, "kinetic_energy": "B 79%, O 21%", "motion": "bends BO₃ groups"}, {"frequency_cm-1": 934, "symmetry": "A″ (∥ b)", "relative_intensity": 0, "raman_active": true, "kinetic_energy": "O 99%", "motion": "stretches B–O symmetrically"}, {"frequency_cm-1": 937, "symmetry": "A′ (⊥ b)", "relative_intensity": 0, "raman_active": true, "kinetic_energy": "O 99%", "motion": "stretches B–O symmetrically"}, {"frequency_cm-1": 943, "symmetry": "A′ (⊥ b)", "relative_intensity": 0, "raman_active": true, "kinetic_energy": "O 100%", "motion": "stretches B–O symmetrically"}, {"frequency_cm-1": 1220, "symmetry": "A′ (⊥ b)", "relative_intensity": 71, "raman_active": true, "kinetic_energy": "B 75%, O 25%", "motion": "stretches B–O antisymmetrically"}, {"frequency_cm-1": 1250, "symmetry": "A″ (∥ b)", "relative_intensity": 100, "raman_active": true, "kinetic_energy": "B 75%, O 25%", "motion": "stretches B–O antisymmetrically"}, {"frequency_cm-1": 1258, "symmetry": "A′ (⊥ b)", "relative_intensity": 61, "raman_active": true, "kinetic_energy": "B 73%, O 27%", "motion": "stretches B–O antisymmetrically"}, {"frequency_cm-1": 1291, "symmetry": "A″ (∥ b)", "relative_intensity": 2, "raman_active": true, "kinetic_energy": "B 75%, O 25%", "motion": "stretches B–O antisymmetrically"}, {"frequency_cm-1": 1300, "symmetry": "A′ (⊥ b)", "relative_intensity": 2, "raman_active": true, "kinetic_energy": "B 73%, O 27%", "motion": "stretches B–O antisymmetrically"}, {"frequency_cm-1": 1343, "symmetry": "A″ (∥ b)", "relative_intensity": 0, "raman_active": true, "kinetic_energy": "B 70%, O 29%", "motion": "stretches B–O antisymmetrically"}]}, "ground_state": {"method": "r²SCAN", "program": "dft", "energy_above_hull_meV_per_atom": 0, "magnetic_order": "ferromagnetic", "kind_of_order_is_decided_in_this_method": false}, "notes_on_the_results": {"notes": ["The Born charges, as means over directions and each element's atoms, are 2.42 for Ca, 3.66 for Eu, 2.01 for B and −1.94 for O. A line's dipole needn't follow from the mean Born charges, since their principal values run from 2.98 to 4.57 for Eu, from 0.47 to 3.29 for B and from −3.31 to −1.34 for O.", "The remaining notes are on the crystal's structure and ground state.", "Its Eu has a moment of about 6 μB, which marks it as trivalent, or nearly so. The real trivalent ion has no moment in its ground state, since its orbital moment, which is left out here, cancels its spin. r²SCAN also puts its one empty majority-spin 4f level at or just above the Fermi level, which closes any real gap or makes it far too narrow.", "The magnetic order is undecided, since the lowest states are too close to rank with confidence."]}, "run_times": {"this_property": ["r²SCAN finite-difference Γ-point phonons with their ground state (18 atoms, 192 k-points, spin-polarised): 32 min on 16 vCPUs (Intel Xeon).", "r²SCAN single point with Berry-phase polarisation, 59 runs (18 atoms, 275 k-points, spin-polarised): 34 s to 3.0 min each on 16 vCPUs, summing to 85 min.", "HSE06 single point (18 atoms, 40 k-points, spin-polarised): 2.3 min on 16 vCPUs (Intel Xeon).", "HSE06 DFPT permittivity and Born charges with their ground state (18 atoms, 40 k-points, further k-points of its own for the field's response, spin-polarised): 8.3 min on 32 vCPUs (Intel Xeon).", "Together these used 36 vCPU-hours."]}}